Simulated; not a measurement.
{"formula": "Rb3YF6", "space_group": "Fm-3m", "property": "lattice thermal conductivity", "of": {"temperature_K": 300}, "method": {"name": "harmonic phonons by finite displacements in r²SCAN", "program": "Our DFT code for the forces and phonopy 4.13 for the interpolation, with our own scripts for the force constants and sums", "known_error": "In our tests of r²SCAN, 11 of 136 crystals with a measured structure had an imaginary mode, and in 7 crystals whose lowest mode was at 20i to 73i cm⁻¹, VASP's lay within 9 cm⁻¹ of it."}, "notes": ["The remaining notes are on the crystal's structure and ground state.", "The gap of a halide in r²SCAN is typically 25 to 35% too narrow, by our tests."], "caution": "Some of these results are doubtful; see the notes after them.", "values": {"conductivity_W_per_m_K": null}, "structure": {"cell": {"a": 9.566}, "sites": [["Rb", "4a", 0, 0, 0], ["Rb", "8c", 0.25, 0.25, 0.25], ["Y", "4b", 0.5, 0.5, 0.5], ["F", "24e", 0.2745, 0, 0]], "relaxed_in": "r²SCAN", "starting_structure": "a calculated one from the Materials Cloud three-dimensional crystals database, as copied in the data set Massive Atomic Diversity"}, "ground_state": {"method": "r²SCAN", "program": "our DFT code", "energy_above_hull_meV_per_atom": 66, "magnetic_order": "none"}, "notes_on_the_results": {"notes": ["No conductivity was calculated, since the Boltzmann equation needs every phonon to be real.", "There are imaginary modes at 8 of the 8 wavevectors that were calculated. The lowest calculated mode is 100i cm⁻¹ at Γ. It has 100% of its kinetic energy on F. F moves furthest. So the crystal would distort at 0 K, unless zero-point motion prevents it. Heat can make such a structure stable, which harmonic phonons can't show.", "The remaining notes are on the crystal's structure and ground state.", "Another structure of this formula, one built by analogy with a form of K₃YF₆, in space group P2_1/c, lies 57 meV per atom below the crystal."]}, "run_times": {"this_property": ["Our DFT code, r²SCAN single point, 13 runs: from 7 s (10 atoms, 4×4×4 k-mesh) to 29 s (20 atoms, 32 k-points) on 4 vCPUs, summing to 3.9 min.", "Our DFT code, r²SCAN single point, 25 runs (40 atoms, 16 k-points): 10 to 28 s each on 16 vCPUs, summing to 5.9 min.", "Our DFT code, r²SCAN DFPT permittivity and Born charges with their ground state (10 atoms, 4×4×4 k-mesh, further k-points of its own for the field's response): 19 s on 4 vCPUs (Intel Xeon).", "phonopy, phonon spectrum and thermal properties from given force constants (10 atoms): 4 s on 4 vCPUs (AMD EPYC).", "phonopy, phonon density of states from given force constants (10 atoms): 3 s on 4 vCPUs (AMD EPYC).", "Together these used 1.9 vCPU-hours."]}}